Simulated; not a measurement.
{"formula": "Mn2Br3F", "space_group": "C2/m", "property": "relaxed structure and formation energy", "method": {"name": "r²SCAN+U+rVV10 (U = 1.7 eV on Mn)", "program": "dft", "known_error": "On oxides and halides with a U in our tests, it missed measured formation enthalpies by 0.03 eV per atom and volumes by 2% on average. Its competing phases and elements may have used any of our builds. Put on one zero, their energies agreed within 0.13 meV per atom in nine of ten, but about one magnetic run in fifty ended in another state."}, "notes": ["A learned potential took the relaxation's first steps, and DFT finished it. No distortion of lower symmetry was looked for, except any that an order of spins or orbitals brings, so the crystal may be unstable against one.", "The hull is built from a list of measured and predicted phases of these elements, in the same method. Most of those were relaxed by a learned potential and then loosely by DFT, which in a few left the potential's cell as it was.", "The energies of the metals with a U, and of O₂, F₂ and Cl₂, each have a shift that is fitted to measured formation enthalpies.", "In our tests on fluorides of Cr and Co, the method favoured the metal's higher valence by about 0.2 eV per metal atom, which bears on the energy above the hull.", "A label such as Mn1 counts that element's sites, in the structure's order.", "The formation energy is relative to Mn's fitted energy, solid Br₂ and F₂'s fitted energy.", "Our list of phases has no other structure of this formula, so none was compared.", "In our tests on five chlorides and bromides, the gap in r²SCAN with a U was up to 1.5 eV too narrow. We have tested no fluoride, whose gap may be several eV too narrow.", "r²SCAN+U+rVV10 can choose the wrong magnetic order, or give one to a crystal that really has none."], "structure": {"cell": {"a": 16.875, "b": 3.739, "c": 12.068, "beta": 124.49}, "sites": [["Mn", "4i", 0.2177, 0, 0.0996], ["Mn", "4i", 0.2781, 0, 0.6516], ["Br", "4i", 0.0996, 0, 0.1809], ["Br", "4i", 0.3519, 0, 0.5035], ["Br", "4i", 0.373, 0, 0.099], ["F", "4i", 0.235, 0, 0.7849]], "relaxed_in": "r²SCAN+U+rVV10 (U = 1.7 eV on Mn)", "before_relaxation": {"source": "a calculated one from the Alexandria database", "space_group": "C2/m", "cell": {"a": 18.275, "b": 3.796, "c": 12.456, "beta": 122.89}, "sites": [["Mn", "4i", 0.221, 0, 0.1036], ["Mn", "4i", 0.2773, 0, 0.6523], ["Br", "4i", 0.1111, 0, 0.1874], ["Br", "4i", 0.3405, 0, 0.4976], ["Br", "4i", 0.3608, 0, 0.0867], ["F", "4i", 0.2359, 0, 0.7837]]}}, "values": {"formation_energy_eV_per_atom": -1.633, "energy_above_hull_meV_per_atom": 47, "band_gap_eV": 3.69, "gap_is_direct": true, "least_direct_gap_eV": 3.69, "density_g_per_cm3": 3.9, "volume_Å3_per_atom": 26.15, "magnetic_order": "antiferromagnetic", "kind_of_order_is_decided_in_this_method": true, "net_moment_μB_per_formula_unit": 0.0, "dimensions_of_bonding": 2, "is_polar": false, "nearest_neighbours_Å": {"Mn–F": 2.11, "Mn–Br": 2.62}, "neighbours": {"Mn1": "2 F at 2.19 Å (117° apart) and 4 Br (1 at 2.62, 1 at 2.67 and 2 at 2.73 Å) [MnF₂Br₄ octahedron, angles 78 to 117°]", "Mn2": "1 F at 2.11 Å and 5 Br (2 at 2.67, 2 at 2.68 and 1 at 2.70 Å) [MnFBr₅ octahedron, angles 83 to 93°]", "Br1": "3 Mn at 2.67 Å", "Br2": "3 Mn (2 at 2.68 and 1 at 2.70 Å)", "Br3": "3 Mn (1 at 2.62 and 2 at 2.73 Å)", "F": "3 Mn (1 at 2.11 and 2 at 2.19 Å)"}, "shortest_distances_of_other_pairs_Å": {"Mn–Mn": 3.5}, "lowest_mixture_of_other_formulas": [{"formula": "MnBr2", "space_group": "P-3m1", "share_of_atoms": 0.75, "formation_energy_eV_per_atom": -1.259, "structure_is_from": "the Materials Project"}, {"formula": "MnF2", "space_group": "Pbcn", "share_of_atoms": 0.25, "formation_energy_eV_per_atom": -2.944, "structure_is_from": "the Materials Project"}], "energy_above_that_mixture_meV_per_atom": 47}, "notes_on_the_results": {"notes": ["Through its 4 Br and 2 F, Mn1 shares edges with 6 Mn. Through its 5 Br and 1 F, Mn2 shares edges with 6 Mn.", "The strongest bonds, judged by their lengths, form layers, and the shortest contact between those is Br–Br at 3.71 Å.", "The MnF₂ in the mixture lies 3 meV per atom below its usual form, which is in space group P4_2/mnm (COD 9007535).", "Occupations of the d shells' natural orbitals, out of 1 for each spin, with U = 1.7 eV on Mn: Mn1, majority 1.00 × 5 and minority 0.09, 0.08, 0.02 × 3; Mn2, majority 1.00 × 5 and minority 0.10, 0.09, 0.02 × 3.", "The band gap is direct, at Γ. The valence bands are as high at the zone-boundary point k = (1, 0, −0.5), to within 0.01 eV. Here k is in the reciprocal axes of the conventional cell."]}, "run_times": {"relaxation_and_ground_state": ["The learned potential PET-OMat, first guess at the structure, which DFT may not use (12 atoms): 8 s on 4 vCPUs (AMD EPYC).", "r²SCAN+U+rVV10 single point, 8 runs (12 atoms, spin-polarised): from 10 s to 18 s (both of those: 24 k-points, light settings) on 4 vCPUs (AMD EPYC), summing to 1.9 min.", "r²SCAN+U+rVV10 single point, 26 runs (spin-polarised, light settings): from 6 s (24 atoms, 12 k-points) to 27 s (24 atoms, 40 k-points) on 16 vCPUs, summing to 3.8 min.", "r²SCAN+U+rVV10 relaxation, 5 runs (12 atoms, spin-polarised): from 8 s (36 k-points, 2 steps) to 31 s (120 k-points, 4 steps) on 16 vCPUs (AMD EPYC), summing to 94 s.", "r²SCAN+U+rVV10 single point with band energies, 2 runs (12 atoms, 120 k-points, spin-polarised): 16 s (bands at 15 k-points) and 24 s (bands at 61 k-points) on 16 vCPUs (AMD EPYC).", "Together these used 1.7 vCPU-hours."]}}